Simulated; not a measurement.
{"formula": "CsTi3Bi5", "space_group": "P6/mmm", "property": "the elastic constants, and the bulk, shear and Young's moduli", "method": {"name": "small strains, starting from the crystal as relaxed in BLYP", "program": "our DFT code", "run_in": "BLYP", "as_run": ["Our DFT code strained the relaxed crystal, in BLYP."], "by_quantity": ["bulk modulus: BLYP, Hill's mean"], "in_general": "The cell is strained slightly along each independent direction, its atoms are relaxed, and the elastic constants are read from the stresses, in the ground state's own method and magnetic order. The moduli are Hill's means for a dense polycrystal at 0 K. They say how a perfect crystal gives at first, and nothing of when it yields or breaks. Our DFT code, VASP or ABINIT gives the forces and stresses, and our own scripts fit the constants to them. Outside our DFT code they also relax the atoms, and they correct VASP's stress for its cutoff."}, "notes": ["Our DFT code strained the relaxed crystal, in BLYP."], "caution": "Some of these results are doubtful; see the notes after them.", "values": {"bulk_modulus_in_GPa": 18, "shear_modulus_in_GPa": 8, "Young's_modulus_in_GPa": 22}, "structure": {"cell": {"a": 5.914, "c": 10.576}, "sites": [["Cs", "1a", 0, 0, 0], ["Ti", "3g", 0.5, 0, 0.5], ["Bi", "1b", 0, 0, 0.5], ["Bi", "4h", "1/3", "2/3", 0.264]], "relaxed_in": "BLYP", "starting_structure": "a calculated one from the Open Quantum Materials Database"}, "notes_on_the_results": {"notes": ["Elastic constants in GPa (atoms relaxed under strains of about 2%, x along a and y in the plane of a and b): C₁₁ = 56.9, C₁₂ = 25.9, C₁₃ = 7.2, C₃₃ = 15.2, C₄₄ = 3.6.", "A polycrystal, by Hill's mean: bulk modulus 18.5 GPa, shear modulus 8.3 GPa, Young's modulus 21.6 GPa, Poisson's ratio 0.30. The crystal is so anisotropic that the mean is only a rough guide, since Reuss's and Voigt's bounds put the bulk modulus between 13.7 and 23.3 GPa and the shear modulus between 6.2 and 10.4 GPa.", "A strain moves atoms by up to 0.07 Å, so a constant may depend on the strain's size."]}, "run_times": {"this_calculation": ["Our DFT code, BLYP relaxation in a fixed cell for the elastic constants, 5 runs (9 atoms, 1,008 k-points): from 16 s (2 steps) to 2.8 min (5 steps) on 16 vCPUs, summing to 5.0 min.", "Our DFT code, BLYP single point for the elastic constants (9 atoms, 1,008 k-points): 46 s on 4 vCPUs (Intel Xeon).", "Together these used 84 vCPU-minutes."]}}